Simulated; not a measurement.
{"formula": "Zr2Ga2Al", "space_group": "Fdd2", "property": "relaxed structure and formation energy", "method": {"name": "r²SCAN", "program": "dft", "known_error": "On alloys and other crystals with few anions or none in our tests, it missed measured formation enthalpies by 0.05 eV per atom and volumes by 1.5% on average. Its competing phases and elements may have used one too. Put on one zero, their energies agreed within 0.13 meV per atom in nine of ten, but about one magnetic run in fifty ended in another state."}, "notes": ["A learned potential took the relaxation's first steps, and DFT finished it. No distortion of lower symmetry was looked for, except any that an order of spins or orbitals brings, so the crystal may be unstable against one.", "The hull is built from a list of measured and predicted phases of these elements, in the same method. Most of those were relaxed by a learned potential and then loosely by DFT, which in a few left the potential's cell as it was.", "In our tests the cohesive energies of 22 transition metals missed by 0.4 eV per atom on average, and a compound carries its elements' errors in proportion.", "The states at the Fermi level are averaged over about 0.1 eV.", "The formation energy is relative to ω-Zr (lower in r²SCAN than its usual form), α-Ga and fcc Al."], "caution": "Some of these results are doubtful; see the notes after them.", "values": {"formation_energy_eV_per_atom": -0.682, "energy_above_hull_meV_per_atom": 0, "cohesive_energy_eV_per_atom": 4.81, "band_gap_eV": 0.0, "states_at_fermi_level_per_eV_per_atom": 0.52, "unenhanced_sommerfeld_coefficient_mJ_per_K2_per_mol_of_atoms": 1.23, "density_g_per_cm3": 6.41, "volume_Å3_per_atom": 18.08, "magnetic_order": "none", "dimensions_of_bonding": 3, "is_polar": true, "nearest_neighbours_Å": {"Ga–Al": 2.54, "Zr–Ga": 2.83}, "neighbours": {"Zr": "6 Ga at 2.83 to 3.00 Å, 3 Al (1 at 2.90, 1 at 3.02 and 1 at 3.19 Å) and 5 Zr (2 at 3.40, 2 at 3.42 and 1 at 3.60 Å)", "Ga": "2 Al at 2.54 and 2.62 Å, 2 Ga at 2.73 Å and 6 Zr at 2.83 to 3.00 Å", "Al": "4 Ga (2 at 2.54 and 2 at 2.62 Å) and 6 Zr (2 at 2.90, 2 at 3.02 and 2 at 3.19 Å)"}, "lowest_mixture_of_other_formulas": [{"formula": "ZrGaAl", "space_group": "Pnma", "share_of_atoms": 0.6, "formation_energy_eV_per_atom": -0.64, "structure_is_by_analogy": true}, {"formula": "ZrGa", "space_group": "I4_1/amd", "share_of_atoms": 0.4, "formation_energy_eV_per_atom": -0.724, "structure_is_from": "the Materials Project"}], "energy_above_that_mixture_meV_per_atom": -8}, "structure": {"cell": {"a": 9.443, "b": 14.067, "c": 5.445}, "sites": [["Zr", "16b", 0.0753, 0.1985, 0], ["Ga", "16b", 0.0711, 0.1202, 0.5124], ["Al", "8a", 0, 0, 0.1665]], "relaxed_in": "r²SCAN", "before_relaxation": {"source": "a calculated one, made by putting other elements into a structure from the Materials Project or the Crystallography Open Database and relaxing it with the learned potential PET-OMat", "space_group": "Fdd2", "cell": {"a": 9.475, "b": 14.09, "c": 5.491}, "sites": [["Zr", "16b", 0.0732, 0.1985, 0], ["Ga", "16b", 0.0704, 0.1192, 0.5128], ["Al", "8a", 0, 0, 0.1574]]}}, "notes_on_the_results": {"notes": ["Learned potentials relaxed some other structures of this formula and put them higher, and DFT didn't calculate them, so one may still be lower. The nearest is in space group C2/m, and is estimated to lie about 30 meV per atom higher.", "The relaxed crystal is itself among the listed phases, one built by analogy with a form of Hf₂Ga₂Al.", "No lower state came from starting with parallel or opposed spins."]}, "run_times": {"relaxation_and_ground_state": ["The learned potential PET-MAD, first guess at the structure, which DFT may not use (10 atoms): 13 s on 4 vCPUs (AMD EPYC).", "r²SCAN single point, 6 runs (10 atoms): from 15 s (240 k-points, light settings) to 37 s (240 k-points, spin-polarised, light settings) on 4 vCPUs (AMD EPYC), summing to 2.6 min.", "r²SCAN single point, 5 runs (spin-polarised, light settings): from 16 s (10 atoms, 240 k-points) to 21 s (20 atoms, 120 k-points) on 16 vCPUs (AMD EPYC), summing to 95 s.", "r²SCAN relaxation (10 atoms, 240 k-points, 5 steps): 12 s on 16 vCPUs (AMD EPYC).", "r²SCAN single point with band energies (10 atoms, 240 k-points, bands at 195 k-points): 17 s on 16 vCPUs (AMD EPYC).", "Together these used 44 vCPU-minutes."]}}